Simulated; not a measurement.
{"formula": "Tl2Hg3S4", "space_group": "C2/c", "property": "surface energy and band edges", "of": {"face": "(0 0 1)", "termination": "Tl, with S at 0.28 Å beneath it as cut"}, "method": {"name": "r²SCAN+rVV10 on a slab, with HSE06 for the band edges that are marked so", "program": "dft", "known_error": "In our tests on ten faces, ionisation energies were on average 0.4 eV off in HSE06 and 0.8 in r²SCAN, and up to 1.1 and 1.7 too low (MgO), and seven faces' affinities 0.3 and 0.4 eV off on average, and up to 0.9 and 1.2; the surface energy is untested."}, "notes": ["The slab is bare and stoichiometric. A learned potential (PET-OMat) chose its cut and starting positions, from which r²SCAN+rVV10 relaxed it, with its middle held. A reconstruction may have been missed.", "The remaining notes are on the crystal's structure and ground state.", "The gap in r²SCAN+rVV10 is typically 20 to 30% too narrow, by our tests."], "values": {"surface_energy_J_per_m2": 0.29, "ionisation_energy_eV": 5.25, "electron_affinity_eV": 3.48, "ionisation_energy_hse06_eV": 5.46, "electron_affinity_hse06_eV": 3.14, "gap_at_face_eV": 1.77, "tensile_surface_stress_averaged_over_directions_N_per_m": 0.2, "outer_atoms_move_out_from_slab_middle_A": {"Tl": -0.03}}, "structure": {"cell": {"a": 11.538, "b": 6.734, "c": 12.999, "beta": 114.91}, "sites": [["Tl", "8f", 0.1744, 0.0786, 0.0499], ["Hg", "4e", 0, 0.125, 0.25], ["Hg", "8f", 0.059, 0.3869, 0.6527], ["S", "8f", 0.0888, 0.3516, 0.4265], ["S", "8f", 0.1804, 0.1117, 0.7556]], "relaxed_in": "r²SCAN+rVV10", "starting_structure": "a measured one from the Crystallography Open Database", "slab": {"atoms": 36, "thickness_A": 23.6, "surface_cell": {"a": 6.73, "b": 6.68, "gamma": 120.3}}}, "ground_state": {"method": "r²SCAN+rVV10", "program": "dft", "energy_above_hull_meV_per_atom": 0, "magnetic_order": "none"}, "notes_on_the_results": {"notes": ["The cut breaks 5.1 Tl–S (3.26 Å) bonds per nm², besides 5.1 Hg–S (3.11 Å), 5.1 Tl–Hg (3.54 Å) and 2.6 Tl–Tl (3.46 Å) contacts, for the two new faces together.", "The values leave out spin–orbit coupling, which takes the crystal's gap from 1.77 to 1.76 eV, and can move both band edges."]}, "run_times": {"this_property": ["The learned potential PET-OMat, first guess at the structure, which DFT may not use (18 atoms): 10 s on 4 vCPUs (AMD EPYC).", "The learned potential PET-OMat, screening and relaxations of candidate slabs, 3 runs (at most 128 atoms): from 92 s (1 face) to 10 min (17 faces) on 16 vCPUs, summing to 14 min.", "r²SCAN+rVV10 relaxation in a fixed cell (18 atoms, 9 k-points, cell with vacuum, 5 steps): 22 s on 4 vCPUs (AMD EPYC 9R45).", "r²SCAN+rVV10 relaxation in a fixed cell (36 atoms, 9 k-points, cell with vacuum, 5 steps): 4 s on one H100 GPU.", "r²SCAN+rVV10 single point, 4 runs: from 10 s (18 atoms, 9 k-points, cell with vacuum) to 48 s (36 atoms, 9 k-points, cell with vacuum) on 4 vCPUs, summing to 1.8 min.", "r²SCAN+rVV10 single point with band energies, 4 runs (cell with vacuum): from 24 s (36 atoms, 9 k-points, bands at 20 k-points) to 77 s (72 atoms, 6 k-points, bands at 14 k-points) on 16 vCPUs (AMD EPYC), summing to 3.8 min.", "r²SCAN+rVV10 single point with band energies (18 atoms, 24 k-points, bands at 1 k-point): 29 s on 4 vCPUs (Intel Xeon).", "HSE06 single point with band energies (18 atoms, 24 k-points, bands at 3 k-points): 19 s on 16 vCPUs (AMD EPYC).", "r²SCAN+rVV10 single point, 3 runs: from 18 s (18 atoms, 4 k-points, cell with vacuum) to 40 s (36 atoms, 2 k-points, cell with vacuum) on 4 vCPUs (Intel Xeon), summing to 76 s.", "r²SCAN+rVV10 single point, 8 runs (cell with vacuum): from 14 s (36 atoms, 2 k-points) to 29 s (72 atoms, 6 k-points) on 16 vCPUs, summing to 3.2 min.", "HSE06 single point, 4 runs (cell with vacuum): from 31 s (18 atoms, 4 k-points) to 73 s (36 atoms, 2 k-points) on 16 vCPUs, summing to 3.8 min.", "r²SCAN+rVV10 relaxation in a fixed cell, 6 runs (6 k-points, cell with vacuum): from 36 s (36 atoms, 8 steps) to 91 s (54 atoms, 7 steps) on 16 vCPUs, summing to 5.8 min.", "r²SCAN+rVV10 single point with band energies (18 atoms, 15 k-points, bands at 1 k-point): 8 s on 4 vCPUs (AMD EPYC 9R14).", "Together these used 8.4 vCPU-hours and 4 s of an H100.", "These runs were for 4 cuts of its faces together."]}}